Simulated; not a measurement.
{"formula": "CaMg30CoO32", "space_group": "P4/mmm", "property": "refractive index and optical absorption", "method": {"name": "r²SCAN+U by independent particles, moved to HSE06's gap, without excitons, local fields, phonons or spin–orbit coupling", "program": "dft", "known_error": "We have no test on magnets, and in our tests on 54 other crystals with direct gaps over 1.2 eV, it missed the refractive index measured below the gap by 3% on average."}, "notes": ["In a magnet one shift for all transitions is crude, and those within an ion's own shell, which colour many such crystals, are missing. Its magnetic order, with its orbitals, has less symmetry than the given structure, and so adds to any difference between polarisations. Domains, or warmth, would average that part out.", "The onsets share the error of HSE06's gap. In our tests on 44 magnetic insulators of 3d metals, HSE06 missed the measured gap, mostly an edge of absorption, by 0.7 eV on average, and was usually too wide.", "The remaining notes are on the crystal's structure and ground state.", "In our tests on oxides, the gap in r²SCAN with a U missed measured ones by 0.5 eV on average, and was about as often too wide as too narrow.", "r²SCAN+U can choose the wrong magnetic order, or give one to a crystal that really has none."], "caution": "The crystal's structure or ground state is in some doubt; see the notes after the results.", "values": {"refractive_index_at_long_wavelengths": 1.7, "electronic_permittivity": 2.89, "refractive_index_at_589_nm": 1.72, "refractive_index_at_589_nm_by_polarisation": {"across c": 1.71, "along c": 1.72}, "birefringence_at_long_wavelengths": 0.003, "birefringence_at_589_nm": 0.003, "abbe_number": 65, "onset_of_direct_absorption_at_1_per_μm_eV": 6.14, "onset_above_band_gap_eV": 1.5, "onset_of_direct_absorption_at_10_per_μm_eV": 7.0, "direct_absorption_at_589_nm_per_μm": 0, "efficiency_of_an_ideal_solar_cell_0.5_μm_thick_by_direct_absorption_percent": 0.0}, "structure": {"cell": {"a": 8.463, "c": 8.455}, "sites": [["Ca", "1a", 0, 0, 0], ["Mg", "1c", 0.5, 0.5, 0], ["Mg", "1d", 0.5, 0.5, 0.5], ["Mg", "2e", 0, 0.5, 0.5], ["Mg", "2f", 0, 0.5, 0], ["Mg", "4j", 0.253, 0.253, 0], ["Mg", "4k", 0.25, 0.25, 0.5], ["Mg", "8s", 0.2534, 0, 0.2532], ["Mg", "8t", 0.2503, 0.5, 0.2505], ["Co", "1b", 0, 0, 0.5], ["O", "2g", 0, 0, 0.261], ["O", "2h", 0.5, 0.5, 0.2504], ["O", "4i", 0, 0.5, 0.2518], ["O", "4l", 0.2625, 0, 0], ["O", "4m", 0.2558, 0, 0.5], ["O", "4n", 0.2522, 0.5, 0], ["O", "4o", 0.2509, 0.5, 0.5], ["O", "8r", 0.2497, 0.2497, 0.2501]], "relaxed_in": "r²SCAN+U (U = 2.3 eV on Co)", "starting_structure": "a calculated one from the Materials Project"}, "ground_state": {"method": "r²SCAN+U", "program": "dft", "energy_above_hull_meV_per_atom": 17, "magnetic_order": "ferromagnetic", "kind_of_order_is_decided_in_this_method": false}, "notes_on_the_results": {"notes": ["Every transition is moved up by 1.09 eV, which makes the least direct gap 4.67 eV, as in HSE06. The band gap in HSE06 is 4.64 eV, and without phonons nothing is absorbed between the two. The calculated cell is nearly 32 copies of a smaller one, whose bands it folds together, so the least direct gap here may be an indirect gap of that smaller cell.", "The transition across r²SCAN+U's least direct gap, at M in this cell's folded zone, is forbidden or nearly so: its Kane energy 2|p|²/m is under 0.01 eV. The first transition at that point whose mean Kane energy is 1 eV or more lies 2.79 eV higher.", "Direct absorption that is under 1 per μm, but can still matter in a thick piece, begins at the least direct gap of 4.67 eV.", "Some polarisation reaches 1 per μm at 5.96 eV, and at 6.57 eV all of them do, a spread of 0.61 eV. By axis, it is first reached at 6.56 eV across c and 6.08 eV along c. In between, the strongest absorption falls back to 1.2 per μm, at 6.29 eV.", "Up to 12 eV, the mean ε₂, smoothed by 0.1 eV, has a peak of 3.6 at 10.7 eV.", "The remaining notes are on the crystal's structure and ground state.", "The magnetic order is undecided, since the lowest states are too close to rank with confidence. The spins lie 8.5 Å or more apart and hardly couple, so they would be paramagnetic at all but the lowest temperatures.", "The gap depends on the order: in r²SCAN+U and on the same k-points, another state, with opposed spins and no net moment, has a gap that is 0.19 eV wider."]}, "run_times": {"this_property": ["HSE06 single point with band energies (64 atoms, 12 k-points, bands at 4 k-points, spin-polarised): 3.2 min on 32 vCPUs (AMD EPYC).", "r²SCAN+U single point with independent-particle optics (64 atoms, 96 k-points, 24-point k-mesh for the optics, 421 bands, k·p interpolation between the k-points, spin-polarised): 6.3 min on 16 vCPUs (Intel Xeon).", "r²SCAN+U single point with independent-particle optics (64 atoms, 96 k-points, 1 k-point for the optics, 105 empty bands, spin-polarised): 7.6 min on 16 vCPUs (Intel Xeon).", "Together these used 5.4 vCPU-hours."]}}